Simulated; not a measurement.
{"formula": "AlGeS", "space_group": "R-3m", "property": "Seebeck coefficient against doping and temperature", "of": {"carriers": "electrons"}, "method": {"name": "Boltzmann equation at a constant relaxation time, on HSE06's bands with spin–orbit coupling, as our own script fitted them to its levels and r²SCAN's", "program": "The DFT code and BoltzTraP2 26.3.1", "known_error": "In our tests on 16 doped crystals with gaps under 1 eV in r²SCAN, it missed 66 measured coefficients by 20 μV/K in the median, and nine in ten by under 70. Our checks add no k-points between the lines that a note describes, so a value can occasionally be off by several times what they show, above all where many bands cross near an edge, as in a supercell."}, "notes": ["Each mass is that of one parabolic band with as many electrons and the same conductivity or Seebeck coefficient. Those are of the electrons alone, and count the undoped crystal's own among them.", "The values without an axis are for grains of all orientations side by side.", "While one sign of carrier conducts, the coefficient depends on how the relaxation time changes with energy, and not on its length. The second set of values has scattering in proportion to the density of states, which in doped crystals missed measurements by more, nearly always falling short, and sometimes had the wrong sign.", "Doping only moves the Fermi level in the static crystal's bands, which is crude at 10²¹ per cm³. Phonon drag and polarons are left out, and whether the crystal can be so doped or so heated isn't calculated."], "caution": "Some of these results are doubtful; see the notes after them.", "structure": {"cell": {"a": 3.754, "c": 32.632}, "sites": [["Al", "6c", 0, 0, 0.2442], ["Ge", "6c", 0, 0, 0.3188], ["S", "6c", 0, 0, 0.1177]], "relaxed_in": "r²SCAN+rVV10", "starting_structure": "a calculated one from the Alexandria database"}, "values": {"net_doping_per_cm3": [1e+18, 1e+19, 1e+20, 1e+21], "seebeck_coefficient_microvolt_per_K": {"300 K": [-560, -362, -172, -48], "600 K": [-639, -445, -251, -94], "900 K": [-234, -485, -304, -133]}, "seebeck_coefficient_with_scattering_by_density_of_states_microvolt_per_K": {"300 K": [-529, -332, -146, -23], "600 K": [-581, -406, -211, -52], "900 K": [240, -381, -254, -82]}, "seebeck_coefficient_by_axis_microvolt_per_K": {"a": {"300 K": [-561, -364, -173, -51], "600 K": [-641, -448, -254, -99], "900 K": [-176, -487, -310, -139]}, "c": {"300 K": [-554, -356, -168, -33], "600 K": [-630, -432, -236, -72], "900 K": [-639, -476, -280, -104]}}, "conductivity_over_relaxation_time_1e18_per_ohm_m_s": {"300 K": [0.052, 0.52, 5.1, 46], "600 K": [0.05, 0.5, 4.9, 45], "900 K": [0.11, 0.48, 4.7, 44]}, "conductivity_over_relaxation_time_by_axis_1e18_per_ohm_m_s": {"a": {"300 K": [0.061, 0.61, 6.0, 57], "600 K": [0.059, 0.59, 5.9, 57], "900 K": [0.14, 0.59, 5.8, 56]}, "c": {"300 K": [0.035, 0.34, 3.3, 24], "600 K": [0.031, 0.31, 3.0, 23], "900 K": [0.041, 0.27, 2.6, 21]}}, "undoped_seebeck_coefficient_microvolt_per_K": {"600 K": 128, "900 K": 49}, "undoped_seebeck_coefficient_with_scattering_by_density_of_states_microvolt_per_K": {"600 K": 560, "900 K": 374}, "undoped_seebeck_coefficient_by_axis_microvolt_per_K": {"a": {"600 K": 215, "900 K": 109}, "c": {"600 K": -908, "900 K": -685}}, "undoped_conductivity_over_relaxation_time_1e18_per_ohm_m_s": {"600 K": 0.0053, "900 K": 0.11}, "undoped_conductivity_over_relaxation_time_by_axis_1e18_per_ohm_m_s": {"a": {"600 K": 0.0073, "900 K": 0.15}, "c": {"600 K": 0.0012, "900 K": 0.024}}, "undoped_carriers_of_each_sign_per_cm3": {"600 K": 4e+16, "900 K": 8.9e+17}, "fermi_level_above_the_conduction_band_bottom_eV": {"300 K": [-0.11, -0.05, 0.03, 0.21], "600 K": [-0.26, -0.14, -0.01, 0.2], "900 K": [-0.41, -0.26, -0.08, 0.18]}, "conductivity_mass_in_electron_masses": {"300 K": [0.54, 0.54, 0.55, 0.61], "600 K": [0.57, 0.57, 0.57, 0.62], "900 K": [0.59, 0.59, 0.6, 0.63]}, "seebeck_mass_in_electron_masses": {"300 K": [1.7, 1.7, 1.6, 1.6], "600 K": [1.6, 1.6, 1.6, 1.7], "900 K": [1.6, 1.6, 1.6, 1.7]}, "highest_power_factor_over_relaxation_time_1e10_W_per_m_K2_s": {"300 K": 15, "600 K": 41, "900 K": 79}, "doping_at_that_power_factor_per_cm3": {"300 K": 1e+20, "600 K": 5e+20, "900 K": 1e+21}, "seebeck_coefficient_at_that_power_factor_microvolt_per_K": {"300 K": -149, "600 K": -126, "900 K": -133}, "gap_of_these_bands_eV": 0.78}, "ground_state": {"method": "r²SCAN+rVV10", "program": "dft", "energy_above_hull_meV_per_atom": 66, "magnetic_order": "none"}, "notes_on_the_results": {"notes": ["The bands are r²SCAN's, corrected by a fit to HSE06's own levels at 57 k-points. Near the edges the fit misses a point that is left out of it by about 1 meV, on average.", "The bands have a gap of 0.78 eV, against a gap of 0.52 eV in r²SCAN with spin–orbit coupling.", "Within 0.3 eV of their bottom, the conduction bands have minima at a point near k = (0, 0.47, 1.47) (6 valleys), at the zone-boundary point k = (0, 0, 1.5) (one valley, 0.19 eV higher) and at the zone-boundary point k = (0, 0.5, 1) (3 valleys, 0.23 eV higher). Here k is in the reciprocal axes of the conventional cell. Valleys with a barrier of under 15 meV between them count as one. Where two bands cross, the interpolation can make the crossing look like a valley.", "The sums count the calculated bands' states within 1.2 eV of the band edges, with BoltzTraP2's limit on the Fermi function's argument (fd._FD_XMAX) set to 60. For the second set, our script finds the mean squared velocity at each energy in bins of 0.005 meV, on up to eight randomly shifted k-meshes.", "BoltzTraP2 interpolated the bands from 582 k-points that symmetry leaves distinct, and misses further points near the edges by about 1 meV. The crystal's lattice planes lie up to 10.9 Å apart, so each k-point near a band edge was put on a line of 12 across the zone, at right angles to those planes. As a check, the sums were repeated with lines of half as many, and with a Fourier series that is smoother from one line to the next, each time with other random shifts. That changes the given tables of Seebeck coefficients and conductivities by 1% or less, with a coefficient's size taken as at least 86 μV/K and at most 500.", "The undoped crystal's own electrons and holes change the coefficient by 10 μV/K or more up to 10¹⁹ per cm³ at 900 K, and the second set's often at heavier doping and lower temperature too. Those values hang on the gap, and on giving electrons and holes the same relaxation time.", "The undoped values hang on the gap, and the coefficient above all on the assumption that electrons and holes have the same relaxation time. At 600 K they hold only for a perfect crystal, since a real one's defects can outnumber so few carriers. At 300 K so few carriers cross the gap that they aren't given.", "The highest power factor is sought among the dopings of 10¹⁷ to 10²¹ per cm³ that give the coefficient the carriers' own sign, and leave the Fermi level within 0.5 eV of the gap. At 900 K it is still rising at one of those limits.", "The remaining notes are on the crystal's structure and ground state.", "At its size, the gap in r²SCAN+rVV10 is typically 20 to 40% too narrow, by our tests, and can be under half the real one."]}, "run_times": {"this_property": ["r²SCAN single point, 2 runs (6 atoms): 5 s (100 k-points) and 6 s (432 k-points) on 4 vCPUs (AMD EPYC).", "r²SCAN single point with band energies, 4 runs (6 atoms, 169 k-points): from 6 s (bands at 11 k-points) to 10 s (bands at 88 k-points) on 4 vCPUs (AMD EPYC), summing to 30 s.", "r²SCAN+SOC single point with band energies, 3 runs (6 atoms, 169 k-points): from 10 s (bands at 49 k-points) to 19 s (bands at 144 k-points) on 16 vCPUs (Intel Xeon), summing to 45 s.", "r²SCAN+SOC single point with band energies, 2 runs (6 atoms, 169 k-points): 18 s (bands at 10 k-points) and 21 s (bands at 9 k-points) on 4 vCPUs (Intel Xeon).", "Gaussian-process model of a hybrid's correction to the bands, 3 runs: 1 to 2 s each on 4 vCPUs (AMD EPYC), summing to 4 s.", "HSE06+SOC single point with band energies, 2 runs (6 atoms, 64 k-points, light settings): 1.9 min (bands at 20 k-points) and 2.9 min (bands at 27 k-points) on 16 vCPUs (Intel Xeon).", "r²SCAN+SOC single point with band energies, 2 runs (6 atoms, 169 k-points, bands at 154 k-points): 24 to 32 s each on 16 vCPUs (Intel Xeon).", "BoltzTraP2, band interpolation and Boltzmann transport, 3 runs (6 atoms, 5 bands): from 10 s (450 irreducible k-points) to 12 s (582 irreducible k-points) on 4 vCPUs (AMD EPYC), summing to 33 s.", "BoltzTraP2, band interpolation and search for valleys (6 atoms, 5 bands, 280 irreducible k-points): 6 s on 4 vCPUs (AMD EPYC).", "Together these used 1.9 vCPU-hours."]}}